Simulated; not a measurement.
{"formula": "Sr6CaHf(BO3)6", "space_group": "R-3", "property": "lattice thermal conductivity", "of": {"temperature_K": 600}, "method": {"name": "the phonons' Boltzmann equation with three-phonon, four-phonon and isotope scattering, and wave-like tunnelling between branches, on forces from r²SCAN", "program": "The DFT code, phono3py 4.13 and FourPhonon 1.3, with our own scripts for the force constants", "known_error": "In our tests near 300 K, some in PBEsol, crystals that were too anharmonic for this method or had imaginary modes came out at 0.3 to 4 times the measured value."}, "notes": ["The crystal is taken as perfectly ordered, and any mixing of its elements on one kind of site, as in a solid solution, would usually lower the conductivity, and greatly if their masses differ widely.", "Wavevectors q are in the reciprocal axes of the conventional cell.", "The values leave out spin–orbit coupling.", "The remaining notes are on the crystal's structure and ground state.", "The gap in r²SCAN is typically 20 to 30% too narrow, by our tests."], "caution": "Some of these results are doubtful; see the notes after them.", "structure": {"cell": {"a": 12.291, "c": 9.325}, "sites": [["Sr", "18f", 0.0362, 0.4666, 0.3128], ["Ca", "3a", 0, 0, 0], ["Hf", "3b", 0, 0, 0.5], ["B", "18f", 0.0597, 0.1961, 0.2376], ["O", "18f", 0.0068, 0.2641, 0.1906], ["O", "18f", 0.0345, 0.8669, 0.1538], ["O", "18f", 0.0437, 0.1587, 0.3825]], "relaxed_in": "r²SCAN", "starting_structure": "a calculated one from the Materials Cloud three-dimensional crystals database, as copied in the data set Massive Atomic Diversity"}, "values": {"conductivity_W_per_m_K": null}, "ground_state": {"method": "r²SCAN", "program": "dft", "energy_above_hull_meV_per_atom": 0, "magnetic_order": "none"}, "notes_on_the_results": {"notes": ["The conductivity isn't settled, since at 600 K the calculated widths of its phonons are on average 8.3% of their frequencies, and we trust this perturbation theory only up to 8%. Without four-phonon scattering, whose calculated rates are unsure once they are so high, the mean width would be 5.2%. The fitted force constants give no imaginary phonon.", "The solution itself came to 0.99 W/(m K), as a mean over directions. That and the figures below may be far off, and count as no values. In our tests, crystals that were too anharmonic mostly came out at 0.4 to 0.9 times their measured conductivities, but CuI at 4 times. The force constants were fitted to the forces in 48 randomly displaced supercells, with Born charges found by perturbation theory with r²SCAN.", "By direction, the solution came to 0.92 W/(m K) in the plane of a and b, and 1.13 along c.", "The heat capacity is 2.82 MJ/(m³ K). In displacements as large as classical thermal motion's, the cubic forces are 19% of the harmonic ones. The strongest bonds set that figure, which says little of a loosely held atom. Over all the modes, most of which carry little heat, the phonons' widths are on average 8.3% of their frequencies, and would be 5.2% without four-phonon scattering. Four-phonon collisions make 22% of the scattering of those that carry the heat.", "Half of the heat is carried by phonons below 48 cm⁻¹, and nine tenths below 241, in a spectrum that reaches 1375 and whose widest gap runs from 965 to 1163. Half is carried by free paths of over 5.5 nm, in modes that hold 0.43% of the heat capacity. Half is carried by phonons that are faster than 2.7 km/s, and half by those that live longer than 1.6 ps. These medians follow whichever modes still carry the heat, so more scattering can raise them.", "By frequency, in steps of 50 cm⁻¹ from zero, the shares of the heat are 57, 22, 6, 4, 2 and 5%, with 5% above 300. By branch, counted from the lowest at each wavevector, the first 6 carry 31, 34, 12, 0, 1 and 1%, and the other 90 together 22%.", "These are the 8 modes with the largest shares of the heat on this mesh of 135 wavevectors, each with its number of equivalent wavevectors, its frequency, speed and lifetime, and their joint share: branch 2 at q = (1/3, 0, 0), ×6, 35 cm⁻¹, 3.2 km/s, 3.8 ps, 8.7%; branch 1 at q = (1/3, 0, 0), ×6, 28 cm⁻¹, 2.6 km/s, 4.2 ps, 6.4%; branch 2 at q = (0, 1/3, 1/5), ×6, 38 cm⁻¹, 2.8 km/s, 4.5 ps, 6.3%; branch 1 at q = (0, 1/3, 1/5), ×6, 35 cm⁻¹, 2.7 km/s, 4.7 ps, 6.2%; branch 3 at q = (1/3, 0, 0), ×6, 50 cm⁻¹, 4.2 km/s, 1.6 ps, 6.0%; branch 2 at q = (1/3, 0, 1/5), ×6, 38 cm⁻¹, 2.9 km/s, 2.6 ps, 3.8%; branch 2 at q = (0, 0, 1/5), ×2, 22 cm⁻¹, 3.0 km/s, 8.4 ps, 3.7%; branch 1 at q = (0, 0, 1/5), ×2, 22 cm⁻¹, 3.0 km/s, 8.4 ps, 3.7%. The modes nearest Γ also stand for the longer waves that the mesh misses, so their shares, and those of the lowest frequencies, depend on the mesh. The four-phonon rates are sampled at random, so the lifetime and share of a mode that is scattered mostly that way can be far off.", "It would be 13% higher without four-phonon scattering, 1% higher with one isotope of each element, and the same by relaxation times. Tunnelling between modes gives 58% of it, or 0.58 W/(m K), which is left out of the shares of the heat above. Our own correction for the longest sound waves, which phono3py's mesh samples poorly, gives 9% of the conductivity. In grains of 100 nm, whose walls scatter every phonon, it is 0.96 W/(m K), or 97% as much. Of the heat in those grains, tunnelling aside, half is carried below 49 cm⁻¹ and nine tenths below 250, and the lowest three branches carry 74%. With the bulk crystal's tunnelling, the conductivity within such a grain is 0.89 W/(m K) along a, 0.89 along b and 1.09 along c. Tunnelling isn't calculated again for the mean values without four-phonon scattering, with one isotope of each element and in grains, but is held at 0.58 W/(m K).", "By the fitted force constants, the lowest optical mode at Γ is 84 cm⁻¹, moving the atoms mostly perpendicular to c, with 80% of its kinetic energy on Sr and 17% on O; and the lowest mode of the waves that double the cell, at q = (1/2, 0, 1/2), is 55 cm⁻¹, with 54% of its kinetic energy on Sr, 25% on Hf and 18% on O.", "At 600 K its phonons are strongly damped. Heat then also shifts their frequencies, which is left out, and can change the value by a third or more.", "A separate calculation of its harmonic spectrum, by frozen waves, found no imaginary mode at its own wavevectors."]}, "run_times": {"this_property": ["Drawing of randomly displaced supercells: 5 s on 4 vCPUs (AMD EPYC).", "r²SCAN single point, 50 runs: from 12 s (96 atoms, 4 k-points) to 62 s (160 atoms, 2×2×2 k-mesh) on 16 vCPUs (AMD EPYC), summing to 17 min.", "r²SCAN single point, 2 runs (96 atoms, 2 k-points): 33 to 34 s each on 4 vCPUs (AMD EPYC).", "r²SCAN DFPT permittivity and Born charges with their ground state (32 atoms, 3×3×3 k-mesh, further k-points of its own for the field's response): 21 s on 16 vCPUs (AMD EPYC).", "phono3py and FourPhonon, phonon Boltzmann transport with three-phonon scattering and randomly sampled four-phonon processes, after a fit of force constants to given forces (32 atoms, 135 three-phonon q-points): 5.7 min on 16 vCPUs (Intel Xeon).", "Together these used 6.4 vCPU-hours."]}}